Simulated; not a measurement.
{"formula": "PbAlIO6", "space_group": "P312", "property": "elastic stiffness", "method": {"name": "r²SCAN, from the stresses under strains of about 1% with the atoms relaxed, at 0 K", "program": "dft", "known_error": "In our tests of r²SCAN on semiconductors and insulators without moments, the bulk modulus was typically 6% from the measured one (167 crystals), and the shear modulus 4%, mostly too high (57)."}, "notes": ["The constants are the independent ones, in Voigt's notation, with x along a and y in the plane of a and b.", "The first three moduli are a polycrystal's, as Hill's means of Reuss's and Voigt's bounds, and they give the sound speeds and the Debye temperature. The hydrostatic bulk modulus is a single crystal's, in the limit of zero pressure. The minimum conductivity is Cahill's estimate of what vibrations alone would carry in the same solid fully disordered, at high temperature, and isn't the crystal's.", "An elastically stable crystal can still have unstable vibrations.", "The values leave out spin–orbit coupling.", "The remaining notes are on the crystal's structure and ground state.", "The gap in r²SCAN is typically 20 to 30% too narrow, by our tests."], "values": {"bulk_modulus_GPa": 112, "shear_modulus_GPa": 53.4, "young_modulus_GPa": 138, "poisson_ratio": 0.29, "elastically_stable": true, "elastic_constants_GPa": {"C11": 240, "C12": 99.9, "C13": 62.2, "C33": 133, "C44": 43.9, "C15": -18.2}, "density_g_per_cm3": 6.27, "hydrostatic_bulk_modulus_GPa": 105, "bulk_modulus_bounds_GPa": [105, 118], "shear_modulus_bounds_GPa": [49.2, 57.6], "universal_anisotropy_index": 0.97, "bulk_over_shear_modulus": 2.09, "young_moduli_along_x_y_z_GPa": [174, 174, 111], "linear_compressibilities_along_x_y_z_per_TPa": [1.89, 1.89, 5.73], "longitudinal_sound_speed_km_per_s": 5.4, "transverse_sound_speed_km_per_s": 2.92, "mean_sound_speed_km_per_s": 3.26, "debye_temperature_K": 408, "minimum_lattice_thermal_conductivity_W_per_m_K": 1.1}, "structure": {"cell": {"a": 5.055, "c": 5.474}, "sites": [["Pb", "1a", 0, 0, 0], ["Al", "1d", "1/3", "2/3", 0.5], ["I", "1f", "2/3", "1/3", 0.5], ["O", "6l", 0.3836, 0.0038, 0.6933]], "relaxed_in": "r²SCAN", "starting_structure": "a calculated one from the Alexandria database"}, "ground_state": {"method": "r²SCAN", "program": "dft", "energy_above_hull_meV_per_atom": 0, "magnetic_order": "none"}, "run_times": {"this_property": ["r²SCAN relaxation in a fixed cell for the elastic constants, 4 runs (9 atoms, 6×6×6 k-mesh, 6 steps): 7 to 38 s each on 16 vCPUs, summing to 93 s.", "r²SCAN relaxation in a fixed cell for the elastic constants (9 atoms, 6×6×6 k-mesh, 2 steps): 15 s on 4 vCPUs (Intel Xeon).", "Together these used 26 vCPU-minutes."]}}